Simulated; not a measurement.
{"material": "amorphous Mg₂Y₂O₅ on monolayer WSe₂", "family": "amorphous insulators on monolayer channels", "design": {"channel": "WSe2", "host": "Mg", "guest": "Y", "share": 0.5, "nitrogen": 0}, "what": "one cell of amorphous Mg₂Y₂O₅", "formula": "Mg24Y24O60", "method": "Quenched from the melt with the learned potential PET-MAD, which also gave the vibrations, and relaxed with its cell in r²SCAN (our DFT code). The gap with vibrations is from one snapshot, so its difference from the gap at rest is noisy. A gap is at Γ. It passes over one filled level for every 20 anions, and up to as many empty ones that are spread over fewer than ten atoms. The optical permittivity is from r²SCAN in VASP.", "check_against_measurements": {"summary": "This method failed its check, against 20 barriers for holes by photoemission on MoS₂ and WS₂ of one or more layers. A change of insulator was 1.31 eV off (root mean square), where 0.5 was allowed and predicting no change gives 1.28. The values were 1.0 eV off, and the worst, one each of TiO₂ and ZnO, 2.5 eV. Three changes of channel on silica were 0.95 eV off, against 0.57. Six conduction edges by internal photoemission were from 0.4 eV too low to 1.4 eV too high. These figures are from before hydrogen was tethered to the anions in the melt. The channel's gap, which the barrier for electrons subtracts, is unchecked, as are the density, the permittivity and the bonds.", "properties": {}}, "caveats": ["By our own rule, a cell is partly crystallised if its cations' strongest Bragg peak is over half a perfect crystal's. Glassy ones have 0.15 to 0.4 of it, and some lie between.", "The hybrid's gaps of these glasses can miss those of real films by about 2 eV either way. Silica's is 9.9 eV against a measured 8.9 (Afanas'ev and Stesmans, 2000)."], "quench_ps": 13.8, "partly_crystallised": false, "density_g_cm3": 4.26, "optical_permittivity_zz": 3.489, "gap_ev": {"r2scan": 4.078, "hse06": 5.034, "dielectric_dependent_pbe0": 6.102, "dielectric_dependent_pbe0_with_vibrations": 5.875}, "cations": {"Mg": {"anions_around": 4.5, "median_bond_angstrom": 2.021}, "Y": {"anions_around": 6.542, "median_bond_angstrom": 2.301}}, "largest_force_left_ev_angstrom": 0.018, "structure_from_learned_potential": {"lattice_angstrom": [[11.296, 0.0, 0.0], [0.0, 11.296, 0.0], [0.0, 0.0, 11.296]], "sites_fractional": [["O", 0.3624, 0.3528, 0.6574], ["Mg", 0.244, 0.134, 0.3156], ["O", 0.2144, 0.4724, 0.4213], ["O", 0.7402, 0.1624, 0.9665], ["Mg", 0.0643, 0.4581, 0.0327], ["Mg", 0.7536, 0.7698, 0.7578], ["O", 0.4704, 0.526, 0.4353], ["Y", 0.3542, 0.8628, 0.2323], ["Mg", 0.4626, 0.6067, 0.2796], ["O", 0.8003, 0.2234, 0.5723], ["O", 0.6367, 0.3896, 0.9121], ["Y", 0.7911, 0.3347, 0.0528], ["Mg", 0.8087, 0.0808, 0.1301], ["Y", 0.8162, 0.5671, 0.2438], ["O", 0.8262, 0.632, 0.8329], ["O", 0.4546, 0.0957, 0.5586], ["Mg", 0.3678, 0.9616, 0.63], ["Mg", 0.0957, 0.991, 0.8053], ["O", 0.7869, 0.8654, 0.9051], ["O", 0.1484, 0.2098, 0.1921], ["O", 0.1767, 0.0707, 0.9399], ["O", 0.3909, 0.2857, 0.881], ["O", 0.0276, 0.8176, 0.1326], ["O", 0.2852, 0.7699, 0.0617], ["O", 0.9755, 0.0542, 0.4975], ["Mg", 0.5291, 0.0391, 0.1375], ["Y", 0.2991, 0.227, 0.063], ["Y", 0.9524, 0.4973, 0.7763], ["O", 0.9756, 0.3074, 0.4278], ["O", 0.4915, 0.9874, 0.2998], ["O", 0.5519, 0.5298, 0.702], ["O", 0.1682, 0.529, 0.1534], ["O", 0.326, 0.5666, 0.8985], ["Mg", 0.8678, 0.8485, 0.2039], ["Y", 0.3377, 0.9451, 0.937], ["Y", 0.6434, 0.7898, 0.041], ["Y", 0.0922, 0.0148, 0.1265], ["O", 0.8018, 0.7622, 0.3404], ["O", 0.9784, 0.5445, 0.5915], ["O", 0.5389, 0.9565, 0.9791], ["Y", 0.0861, 0.1805, 0.5916], ["O", 0.074, 0.7853, 0.4563], ["Mg", 0.4838, 0.1242, 0.3966], ["Y", 0.2459, 0.4127, 0.81], ["O", 0.1891, 0.0019, 0.6569], ["O", 0.5788, 0.642, 0.9311], ["O", 0.9307, 0.0124, 0.2613], ["O", 0.9126, 0.3406, 0.894], ["Y", 0.353, 0.3482, 0.4622], ["Mg", 0.6838, 0.5365, 0.8182], ["O", 0.4342, 0.0434, 0.7904], ["Y", 0.9063, 0.687, 0.4871], ["Mg", 0.3297, 0.6374, 0.4842], ["Mg", 0.2031, 0.7052, 0.9026], ["O", 0.7808, 0.435, 0.686], ["O", 0.6786, 0.4592, 0.1553], ["Mg", 0.1357, 0.4875, 0.571], ["Y", 0.9388, 0.7422, 0.9562], ["O", 0.1565, 0.3279, 0.9614], ["Mg", 0.3152, 0.5816, 0.0752], ["O", 0.5121, 0.207, 0.0919], ["O", 0.0722, 0.8208, 0.8295], ["Y", 0.5606, 0.324, 0.2386], ["Y", 0.1252, 0.6902, 0.2576], ["O", 0.7075, 0.944, 0.1725], ["O", 0.9354, 0.4252, 0.1468], ["O", 0.7689, 0.5136, 0.4368], ["Y", 0.0833, 0.3941, 0.2908], ["Mg", 0.8781, 0.4076, 0.5307], ["O", 0.5397, 0.7544, 0.2211], ["O", 0.3879, 0.2351, 0.2966], ["Mg", 0.5835, 0.9475, 0.8017], ["O", 0.7078, 0.0574, 0.7516], ["O", 0.5828, 0.2547, 0.7157], ["O", 0.4408, 0.4871, 0.1527], ["Mg", 0.0494, 0.9454, 0.391], ["Mg", 0.6262, 0.1578, 0.5739], ["Y", 0.8483, 0.1637, 0.383], ["Mg", 0.5624, 0.5028, 0.0307], ["Mg", 0.4997, 0.3891, 0.7818], ["Mg", 0.8325, 0.0318, 0.8909], ["O", 0.0655, 0.5848, 0.9135], ["O", 0.3058, 0.811, 0.8044], ["O", 0.7478, 0.2204, 0.2191], ["Y", 0.1727, 0.7931, 0.6394], ["Mg", 0.4102, 0.1902, 0.6979], ["O", 0.1934, 0.965, 0.2986], ["O", 0.9578, 0.1006, 0.7687], ["Y", 0.4417, 0.6809, 0.7576], ["O", 0.991, 0.5779, 0.3292], ["O", 0.0944, 0.3587, 0.6908], ["O", 0.8462, 0.812, 0.6215], ["O", 0.8089, 0.7063, 0.1039], ["Mg", 0.0339, 0.2042, 0.9199], ["Y", 0.7817, 0.2569, 0.7635], ["O", 0.7051, 0.0304, 0.4649], ["O", 0.2422, 0.602, 0.647], ["O", 0.3374, 0.0324, 0.1126], ["Y", 0.5574, 0.1744, 0.9092], ["O", 0.353, 0.7985, 0.5649], ["O", 0.5885, 0.7998, 0.7266], ["Y", 0.6209, 0.4515, 0.5394], ["Y", 0.8356, 0.9985, 0.615], ["Y", 0.6461, 0.8781, 0.3473], ["O", 0.9459, 0.0796, 0.0199], ["O", 0.3118, 0.6938, 0.3167], ["O", 0.5731, 0.2813, 0.4393], ["O", 0.2179, 0.2095, 0.4663]]}, "structure_after_r2scan": {"lattice_angstrom": [[11.496, 0.065, -0.022], [0.065, 10.906, 0.067], [-0.022, 0.067, 11.432]], "sites_fractional": [["O", 0.3501, 0.3514, 0.6584], ["Mg", 0.2403, 0.1412, 0.3184], ["O", 0.2226, 0.4997, 0.4416], ["O", 0.7233, 0.1441, 0.9888], ["Mg", 0.0682, 0.452, 0.0466], ["Mg", 0.7558, 0.7711, 0.7615], ["O", 0.477, 0.5221, 0.4206], ["Y", 0.3654, 0.8824, 0.2173], ["Mg", 0.4673, 0.6077, 0.2652], ["O", 0.7914, 0.2285, 0.5701], ["O", 0.6424, 0.3789, 0.9028], ["Y", 0.7965, 0.3256, 0.0497], ["Mg", 0.8244, 0.0787, 0.1389], ["Y", 0.8195, 0.5591, 0.2414], ["O", 0.825, 0.6287, 0.84], ["O", 0.4502, 0.0761, 0.5547], ["Mg", 0.3649, 0.943, 0.6473], ["Mg", 0.0898, 0.9789, 0.7934], ["O", 0.7895, 0.8683, 0.9066], ["O", 0.1488, 0.2286, 0.2012], ["O", 0.1566, 0.0502, 0.9279], ["O", 0.3958, 0.3085, 0.8975], ["O", 0.0338, 0.8219, 0.1294], ["O", 0.3016, 0.7849, 0.0616], ["O", 0.9724, 0.0468, 0.5005], ["Mg", 0.588, 0.0538, 0.1323], ["Y", 0.3136, 0.2634, 0.0921], ["Y", 0.9564, 0.5022, 0.7743], ["O", 0.9731, 0.3021, 0.4315], ["O", 0.5106, 0.9992, 0.281], ["O", 0.5477, 0.5358, 0.6965], ["O", 0.1771, 0.527, 0.1595], ["O", 0.3271, 0.5705, 0.899], ["Mg", 0.8775, 0.8433, 0.2039], ["Y", 0.3295, 0.9531, 0.9397], ["Y", 0.6506, 0.7838, 0.0418], ["Y", 0.1003, 0.0324, 0.1201], ["O", 0.8061, 0.7565, 0.3367], ["O", 0.9754, 0.5308, 0.5836], ["O", 0.5374, 0.9578, 0.9894], ["Y", 0.0866, 0.1754, 0.5882], ["O", 0.0749, 0.7827, 0.4516], ["Mg", 0.4811, 0.1197, 0.3951], ["Y", 0.2391, 0.4107, 0.8197], ["O", 0.1862, 0.9987, 0.6477], ["O", 0.5779, 0.6361, 0.9309], ["O", 0.9375, 0.0151, 0.2628], ["O", 0.9038, 0.3382, 0.8855], ["Y", 0.3546, 0.3552, 0.4623], ["Mg", 0.6834, 0.5349, 0.815], ["O", 0.4348, 0.0494, 0.7957], ["Y", 0.9084, 0.6822, 0.4818], ["Mg", 0.3412, 0.6391, 0.4617], ["Mg", 0.1909, 0.6867, 0.8612], ["O", 0.7759, 0.4447, 0.6821], ["O", 0.6792, 0.4564, 0.1458], ["Mg", 0.1346, 0.4779, 0.5847], ["Y", 0.9429, 0.7412, 0.9582], ["O", 0.1573, 0.3221, 0.9683], ["Mg", 0.314, 0.5959, 0.0698], ["O", 0.515, 0.2186, 0.0989], ["O", 0.0597, 0.8059, 0.8064], ["Y", 0.5685, 0.3277, 0.2467], ["Y", 0.1333, 0.6964, 0.2588], ["O", 0.7239, 0.9386, 0.1708], ["O", 0.9367, 0.4135, 0.1524], ["O", 0.7656, 0.5037, 0.4293], ["Y", 0.0839, 0.3939, 0.3037], ["Mg", 0.8721, 0.4, 0.5315], ["O", 0.5528, 0.7524, 0.2164], ["O", 0.3846, 0.2417, 0.2994], ["Mg", 0.5868, 0.9549, 0.8159], ["O", 0.7065, 0.0631, 0.7524], ["O", 0.573, 0.2599, 0.7037], ["O", 0.4366, 0.4815, 0.1447], ["Mg", 0.0523, 0.9492, 0.3861], ["Mg", 0.6239, 0.1476, 0.5734], ["Y", 0.8452, 0.1599, 0.387], ["Mg", 0.5569, 0.4866, 0.0224], ["Mg", 0.4865, 0.3942, 0.7718], ["Mg", 0.8334, 0.0393, 0.898], ["O", 0.0603, 0.5783, 0.9254], ["O", 0.3012, 0.822, 0.7967], ["O", 0.7409, 0.212, 0.2253], ["Y", 0.164, 0.7846, 0.6297], ["Mg", 0.413, 0.1839, 0.6842], ["O", 0.1981, 0.9675, 0.2986], ["O", 0.9519, 0.0933, 0.7665], ["Y", 0.4474, 0.6871, 0.7724], ["O", 0.9938, 0.581, 0.3227], ["O", 0.0913, 0.3409, 0.7028], ["O", 0.8408, 0.8022, 0.6192], ["O", 0.8181, 0.7018, 0.1029], ["Mg", 0.0364, 0.2058, 0.9046], ["Y", 0.7704, 0.2634, 0.7599], ["O", 0.7085, 0.0233, 0.4673], ["O", 0.1811, 0.5923, 0.7055], ["O", 0.3105, 0.0577, 0.1069], ["Y", 0.5484, 0.186, 0.9151], ["O", 0.3484, 0.7683, 0.5773], ["O", 0.5899, 0.8061, 0.7379], ["Y", 0.6231, 0.4468, 0.54], ["Y", 0.8364, 0.9955, 0.6205], ["Y", 0.6536, 0.8739, 0.3416], ["O", 0.945, 0.1087, 0.0248], ["O", 0.3235, 0.7056, 0.304], ["O", 0.5671, 0.2745, 0.4433], ["O", 0.207, 0.2315, 0.4589]]}, "run_times": ["r²SCAN and HSE06 on the channel in our DFT code, 2 runs (3 to 12 atoms): 24 to 45 s each on 16 vCPUs (AMD EPYC, Intel Xeon).", "melt, quench and vibrations of the glass with PET-MAD, 6 runs (108 atoms): 1,428 to 1,977 s each on 4 vCPUs (AMD EPYC).", "r²SCAN relaxation of the glass in our DFT code, 6 runs (108 atoms): 84 to 479 s each on 16 vCPUs (AMD EPYC, Intel Xeon).", "levels of the glass in our DFT code, once with HSE06 and twice with dielectric-dependent PBE0, 6 runs (108 atoms): 195 to 563 s each on 16 vCPUs (AMD EPYC, Intel Xeon).", "melt and quench of the film with PET-MAD, 16 runs (147 atoms): 1,345 to 2,905 s each on 4 vCPUs (AMD EPYC, Intel Xeon).", "relaxation of the sheet on the film with PET-MAD and D3, 16 runs (183 atoms): 555 to 850 s each on 4 vCPUs (AMD EPYC).", "r²SCAN+rVV10 relaxation of the stack in our DFT code, 16 runs (183 atoms): 96 to 164 s each on 16 vCPUs (AMD EPYC, Intel Xeon)."]}